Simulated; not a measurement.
{"formula": "Ba4Pd2O", "space_group": "I4/mmm", "property": "relaxed structure and formation energy", "method": {"name": "r²SCAN", "program": "dft", "known_error": "On alloys and other crystals with few anions or none in our tests, it missed measured formation enthalpies by 0.05 eV per atom and volumes by 1.5% on average. Its competing phases and elements may have used any of our builds. Put on one zero, their energies agreed within 0.13 meV per atom in nine of ten, but about one magnetic run in fifty ended in another state."}, "notes": ["A learned potential took the relaxation's first steps, and DFT finished it. No distortion of lower symmetry was looked for, except any that an order of spins or orbitals brings, so the crystal may be unstable against one.", "The hull is built from a list of measured and predicted phases of these elements, in the same method. Most of those were relaxed by a learned potential and then loosely by DFT, which in a few left the potential's cell as it was.", "In our tests the cohesive energies of 22 transition metals missed by 0.4 eV per atom on average, and a compound carries its elements' errors in proportion.", "The states at the Fermi level are averaged over about 0.1 eV.", "A label such as Ba1 counts that element's sites, in the structure's order.", "The formation energy is relative to bcc Ba, fcc Pd (ferromagnetic in r²SCAN, unlike the real metal; the moments lower that metal by about 10 meV per Pd atom) and O₂ molecules.", "Our list of phases has no other structure of this formula, so none was compared."], "values": {"formation_energy_eV_per_atom": -1.071, "energy_above_hull_meV_per_atom": 79, "cohesive_energy_eV_per_atom": 3.81, "band_gap_eV": 0.0, "states_at_fermi_level_per_eV_per_atom": 0.64, "unenhanced_sommerfeld_coefficient_mJ_per_K2_per_mol_of_atoms": 1.5, "density_g_per_cm3": 5.75, "volume_Å3_per_atom": 32.09, "magnetic_order": "none", "dimensions_of_bonding": 3, "is_polar": false, "nearest_neighbours_Å": {"Ba–O": 2.61, "Ba–Pd": 3.13}, "neighbours": {"Ba1": "2 O at 2.61 Å (180° apart) and 4 Pd at 3.40 Å", "Ba2": "1 O at 2.95 Å and 5 Pd (1 at 3.13 and 4 at 3.76 Å)", "Pd": "9 Ba (1 at 3.13, 4 at 3.40 and 4 at 3.76 Å)", "O": "6 Ba (4 at 2.61 and 2 at 2.95 Å) [OBa₆ octahedron, uneven bonds]"}, "shortest_distances_of_other_pairs_Å": {"Ba–Ba": 3.68}, "lowest_mixture_of_other_formulas": [{"formula": "Ba2Pd", "space_group": "R3m", "share_of_atoms": 0.429, "formation_energy_eV_per_atom": -0.452, "structure_is_from": "OQMD"}, {"formula": "BaO", "space_group": "Fm-3m", "share_of_atoms": 0.286, "formation_energy_eV_per_atom": -2.759, "structure_is_from": "the Materials Project"}, {"formula": "BaPd", "space_group": "P6_3/mmc", "share_of_atoms": 0.286, "formation_energy_eV_per_atom": -0.589, "structure_is_from": "the Materials Project"}], "energy_above_that_mixture_meV_per_atom": 79}, "structure": {"cell": {"a": 5.21, "c": 16.55}, "sites": [["Ba", "4c", 0, 0.5, 0], ["Ba", "4e", 0, 0, 0.1783], ["Pd", "4e", 0, 0, 0.3676], ["O", "2a", 0, 0, 0]], "relaxed_in": "r²SCAN", "before_relaxation": {"source": "a calculated one from the Alexandria database", "space_group": "I4/mmm", "cell": {"a": 5.287, "c": 16.798}, "sites": [["Ba", "4c", 0, 0.5, 0], ["Ba", "4e", 0, 0, 0.1785], ["Pd", "4e", 0, 0, 0.3688], ["O", "2a", 0, 0, 0]]}}, "notes_on_the_results": {"notes": ["No moments survive from a start with parallel spins."]}, "run_times": {"relaxation_and_ground_state": ["The learned potential PET-MAD, first guess at the structure, which DFT may not use (7 atoms): 12 s on 4 vCPUs (Intel Xeon).", "r²SCAN single point, 4 runs (7 atoms): from 6 s (147 k-points, light settings) to 9 s (147 k-points, spin-polarised, light settings) on 4 vCPUs (AMD EPYC), summing to 30 s.", "r²SCAN relaxation (7 atoms, 200 k-points, 5 steps): 10 s on 4 vCPUs (AMD EPYC).", "r²SCAN single point with band energies (7 atoms, 243 k-points, bands at 111 k-points): 14 s on 4 vCPUs (AMD EPYC).", "Together these used 4.4 vCPU-minutes."]}}